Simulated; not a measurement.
{"formula": "Na2CdFeCl6", "space_group": "P1", "property": "effective masses", "method": {"name": "r²SCAN+U without spin–orbit coupling or phonons, as the bare bands' conductivity masses, averaged over each edge's carriers at 300 K", "program": "The DFT code and BoltzTraP2 26.3.1"}, "notes": ["A carrier's mass is the harmonic mean over directions.", "The distance to the next band is the least at one k-point, among the states within 0.1 eV of the edge.", "The moments are held in their order, which a real crystal may have lost at 300 K. Another order, even of nearly the same energy, can halve or double a heavy mass.", "Values are capped at 50 mₑ. A heavier mass is only rough, and the interpolation's noise can make it far too light.", "These masses can depend strongly on the U, and with the same U two codes differed by a quarter in one of our tests. Real carriers in such a crystal may hop as small polarons, which are left out.", "The remaining notes are on the crystal's structure and ground state.", "In our tests on five chlorides and bromides, the gap in r²SCAN with a U was up to 1.5 eV too narrow.", "r²SCAN+U can choose the wrong magnetic order, or give one to a crystal that really has none.", "With a U, an order of the d orbitals can distort a crystal far more than it really does."], "caution": "Some of these results are doubtful; see the notes after them.", "structure": {"cell": {"a": 6.704, "b": 6.748, "c": 7.054, "alpha": 61.84, "beta": 62, "gamma": 60.41}, "sites": [["Na", "1a", 0, 0, 0], ["Na", "1a", 0.4982, 0.4921, 0.5101], ["Cd", "1a", 0.2959, 0.2931, 0.1174], ["Fe", "1a", 0.7959, 0.7971, 0.6103], ["Cl", "1a", 0.0512, 0.6801, 0.8287], ["Cl", "1a", 0.1657, 0.5722, 0.3407], ["Cl", "1a", 0.4334, 0.0567, 0.8353], ["Cl", "1a", 0.5751, 0.9136, 0.3493], ["Cl", "1a", 0.674, 0.433, 0.8357], ["Cl", "1a", 0.9195, 0.1666, 0.3419]], "relaxed_in": "r²SCAN+U (U = 2.5 eV on Fe)", "starting_structure": "a calculated one from the Alexandria database"}, "values": {"electron_mass_mₑ": 2.3, "electron_masses_by_direction_mₑ": {"at 18° from [10−1]": 1.4, "at 19° from b": 1.7, "at 5° from [1−11]": 44}, "electron_density_of_states_mass_mₑ": 2.7, "effective_density_of_conduction_states_at_300_K_per_cm3": 1.1e+20, "distance_to_the_next_conduction_band_of_its_spin_eV": 0.13, "hole_mass_mₑ": 40, "hole_masses_by_direction_mₑ": {"at 7° from [10−1]": 16, "at 7° from b": "over 50", "at 4° from [1−11]": "over 50"}, "hole_density_of_states_mass_mₑ": 14, "effective_density_of_valence_states_at_300_K_per_cm3": 1.4e+21, "distance_to_the_next_valence_band_of_its_spin_eV": 0.46}, "ground_state": {"method": "r²SCAN+U", "program": "dft", "energy_above_hull_meV_per_atom": 29, "magnetic_order": "antiferromagnetic"}, "notes_on_the_results": {"notes": ["Holes: 16.4 mₑ at 7° from [10−1], 80 at 7° from b and 980 at 4° from [1−11], with a harmonic mean of 40.2. Their density-of-states mass, with all bands and valleys, is 14.4 mₑ. At the edge's own wavevector, the next band of its spin lies 0.71 eV lower. Among the states within 0.1 eV of the edge, that vertical distance falls to about 0.46 eV.", "The magnetic cell is twice as large as the crystal's primitive cell. That folds the bands, so the next band can be the same one, brought from another wavevector.", "The remaining notes are on the crystal's structure and ground state.", "The crystal's relaxation began in space group R3 with 10 atoms in the primitive cell, and didn't keep that symmetry."], "on_the_method": {"known_error": "We have no test on magnets or on bands as narrow as its holes', whose masses depend strongly on the functional and the U, and whose real carriers often hop as small polarons."}}, "run_times": {"this_property": ["r²SCAN+U single point with band energies, 5 runs (20 atoms, 105 k-points, spin-polarised): from 70 s (bands at 56 k-points) to 6.4 min (bands at 320 k-points) on 16 vCPUs (Intel Xeon), summing to 20 min.", "BoltzTraP2, band interpolation and Boltzmann transport (20 atoms, 12 bands, 535 irreducible k-points): 5 s on 4 vCPUs (AMD EPYC).", "Together these used 5.2 vCPU-hours."]}}